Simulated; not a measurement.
{"formula": "La2YBi3", "space_group": "I4/mmm", "property": "plasma frequency and Fermi velocity", "method": {"name": "r²SCAN+rVV10", "program": "The DFT code and BoltzTraP2 26.3.1", "known_error": "In our tests on 28 metals, its plasma frequencies missed the measured ones by 13% in the median and were mostly too high, most of all in the magnets Fe and FeSn, at 1.7 and 2.6 times the measured."}, "notes": ["BoltzTraP2 interpolated the bands from 1624 irreducible k-points. The sums over the Fermi surface are at 300 K, without spin–orbit coupling. The plasma frequency is Drude's, unscreened. All electrons are taken to have one mean free path λ, which isn't calculated. Correlations that make electrons heavier are left out."], "caution": "Some of these results are doubtful; see the notes after them.", "structure": {"cell": {"a": 4.618, "c": 19.525}, "sites": [["La", "4e", 0, 0, 0.3337], ["Y", "2a", 0, 0, 0], ["Bi", "2b", 0, 0, 0.5], ["Bi", "4e", 0, 0, 0.1632]], "relaxed_in": "r²SCAN+rVV10", "starting_structure": "a calculated one from the Alexandria database"}, "values": {"plasma_frequency_eV": 1.34, "rms_fermi_velocity_1e5_m_per_s": 4.94, "resistivity_times_mean_free_path_1e-16_ohm_m2": 139, "lowest_plasma_frequency_eV": 1.31, "highest_plasma_frequency_eV": 1.41, "resistivity_times_mean_free_path_along_best_axis_1e-16_ohm_m2": 125, "resistivity_times_mean_free_path_along_worst_axis_1e-16_ohm_m2": 147}, "ground_state": {"method": "r²SCAN+rVV10", "program": "dft", "energy_above_hull_meV_per_atom": 22, "magnetic_order": "none"}, "notes_on_the_results": {"notes": ["The plasma frequency is 1.31 eV in the ab plane and 1.41 along c, with a root mean square of 1.34. On their own k-mesh, these sums have 0.098 states per eV and atom at the Fermi level.", "The resistivity times λ is 147 × 10⁻¹⁶ Ω m² in the ab plane and 125 along c, with a harmonic mean of 139.", "In this method it has few carriers, whose number rests on a slight overlap of the bands, so these figures are only rough.", "The remaining notes are on the crystal's structure and ground state.", "Another structure of this formula, one from OQMD in space group P-3m1, lies 16 meV per atom below the crystal.", "Spin–orbit coupling takes the ground state's density of states at the Fermi level from 0.10 to 0.16 per eV per atom."]}, "run_times": {"this_property": ["r²SCAN+rVV10 single point with band energies (6 atoms, 243 k-points, bands at 46 k-points): 15 s on 4 vCPUs (Intel Xeon).", "r²SCAN+rVV10 single point with band energies, 8 runs (6 atoms, 243 k-points): from 6 s (bands at 244 k-points) to 37 s (bands at 1,624 k-points) on 16 vCPUs, summing to 1.8 min.", "BoltzTraP2, band interpolation and Boltzmann transport, 5 runs (6 atoms, 6 bands): from 3 s (46 irreducible k-points) to 16 s (1,624 irreducible k-points) on 4 vCPUs (AMD EPYC), summing to 30 s.", "Together these used 32 vCPU-minutes."]}}